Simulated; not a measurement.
{"formula": "Ca5AuIn4", "space_group": "P4/mmm", "property": "orbital make-up of the electronic states", "method": {"name": "r²SCAN, with Löwdin's projections of the states", "program": "our DFT code", "known_error": "In our tests on 61 crystals, our DFT code and VASP agreed within 0.05 eV on a centre and 1 point on a share nine times in ten, but another choice of orbitals often changes a share by 10 to 60% of itself, and typically moves a centre by 0.1 eV, or by 0.3 for an early metal's d and 0.7 for a metal's p."}, "notes": ["Our DFT code projects the states on free atoms' orbitals, made orthogonal by Löwdin's method, and our own script averages over energy, so counts and shares are approximate.", "A shell's centre is the mean energy of the middle 80% of its filled states, over all its element's atoms, and its marks are the means around their 10% and 90% points. Its count includes its share of the bonds, so a formally empty shell has one too.", "Energies are from the Fermi level, and states are counted down to −12 eV, or −17 for In 5s and In 5p. A shell may have gaps between its marks, so its centre is a mean and needn't be a level. Weight in a distant band can pull a mark far out, and the centre too.", "Densities of states are of both spins, and are converged to about 5%, except beside narrow peaks and in dips. Those at the Fermi level are averaged over about 0.1 eV, so beside a steep edge they take in its tail.", "The rest of the states lies in shells that aren't named, such as most elements' outer s, or in no orbital, as between the atoms. Most metals' empty p shells aren't projected on, so their neighbours' counts and shares take in part of that weight.", "The empty d shell of Ca is projected on for the shares, and not for the counts.", "The d shell of Ca is wide enough to take in part of the neighbours' states, so its weight at the Fermi level can be too high.", "These states are calculated without spin–orbit coupling, which would split Au 5d and In 5p."], "structure": {"cell": {"a": 3.771, "c": 19.156}, "sites": [["Ca", "1a", 0, 0, 0], ["Ca", "2g", 0, 0, 0.2049], ["Ca", "2g", 0, 0, 0.4107], ["Au", "1d", 0.5, 0.5, 0.5], ["In", "2h", 0.5, 0.5, 0.1032], ["In", "2h", 0.5, 0.5, 0.306]], "relaxed_in": "r²SCAN", "starting_structure": "a calculated one from the Alexandria database"}, "values": {"filled_shells": {"Au 5d": {"electrons_per_atom": 9.8, "centre_eV": -4.39, "lower_mark_eV": -4.8, "upper_mark_eV": -3.9}, "In 5s": {"electrons_per_atom": 1.6, "centre_eV": -5.32, "lower_mark_eV": -6.8, "upper_mark_eV": -2.4}, "In 5p": {"electrons_per_atom": 2.8, "centre_eV": -1.62, "lower_mark_eV": -4.5, "upper_mark_eV": -0.4}}, "states_at_the_fermi_level_per_eV_per_atom": 0.46, "mean_states_per_eV_per_atom_in_ranges_from_the_fermi_level": {"−1.5 to 0 eV": 0.54, "−0.3 to 0 eV": 0.46, "0 to 0.3 eV": 0.48, "0 to 1.5 eV": 0.47}, "shares_at_the_fermi_level_percent": {"In 5p": 42, "Ca 3d": 40, "In 5s": 4, "Au 5d": 1, "the rest": 14}, "states_at_the_fermi_level_per_eV_per_atom_of_its_element": {"Ca 3d": 0.36, "Au 5d": 0.043, "In 5s": 0.046, "In 5p": 0.47}}, "ground_state": {"method": "r²SCAN", "program": "our DFT code", "energy_above_hull_meV_per_atom": 23, "magnetic_order": "none"}, "notes_on_the_results": {"notes": ["Within 1.5 eV of the Fermi level the density of states, per eV and atom and averaged over about 0.1 eV, is highest (0.72) at −1.30 eV. Within 1.5 eV of the Fermi level it is lowest (0.41) at +0.70 eV."]}, "run_times": {"this_property": ["Our DFT code, r²SCAN single point with density of states, 2 runs (10 atoms, 300 k-points, 1,156-point k-mesh for the density of states): 20 to 21 s each on 16 vCPUs (AMD EPYC).", "Of these, the runs added for the analysis of the shells (methods run: r²SCAN) used 5.3 vCPU-minutes.", "Of these, the runs added for the analysis of the Fermi level (methods run: r²SCAN) used 5.6 vCPU-minutes.", "A calculation may also rest on runs that weren't added for it."]}}